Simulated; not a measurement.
{"formula": "ZrNiP2", "space_group": "P4/nmm", "property": "Seebeck coefficient against doping and temperature", "of": {"carriers": "holes"}, "method": {"name": "Boltzmann equation at a constant relaxation time, on HSE06's bands with spin–orbit coupling, as our own script fitted them to its levels and r²SCAN's", "program": "The DFT code and BoltzTraP2 26.3.1", "known_error": "In our tests on five undoped semimetals at 300 K, it had the wrong sign in two, and missed the measured coefficients by 8 to 79 μV/K, while it gave another, Fe₂VAl, a false gap of about 1 eV. In later tests with the DFT code on ScAs and WSi₂, whose bands overlap by over 1 eV, it had the right signs, and missed their small coefficients by up to 7 μV/K. Our only test on a doped crystal whose bands overlap by over 0.1 eV in r²SCAN was Cu₃SbSe₄, which is really a semiconductor, and there it missed measured coefficients by up to 370 μV/K."}, "notes": ["Each mass is that of one parabolic band with as many holes and the same conductivity or Seebeck coefficient. Those are of the holes alone, and count the undoped crystal's own among them.", "The values without an axis are for grains of all orientations side by side.", "While one sign of carrier conducts, the coefficient depends on how the relaxation time changes with energy, and not on its length. The second set of values has scattering in proportion to the density of states, which in doped crystals missed measurements by more, nearly always falling short, and sometimes had the wrong sign. Among undoped semimetals it had the measured sign in CoSi, NbP, NbAs, TaAs and ScAs, but on r²SCAN's bands not in Fe₂VAl.", "Doping only moves the Fermi level in the static crystal's bands, which is crude at 10²¹ per cm³. Phonon drag and polarons are left out, and whether the crystal can be so doped or so heated isn't calculated."], "caution": "Some of these results are doubtful; see the notes after them.", "values": {"seebeck_coefficient_microvolt_per_K": null}, "structure": {"origin_choice": 2, "cell": {"a": 3.597, "c": 8.942}, "sites": [["Zr", "2c", 0.25, 0.25, 0.2695], ["Ni", "2a", 0.75, 0.25, 0], ["P", "2b", 0.75, 0.25, 0.5], ["P", "2c", 0.25, 0.25, 0.8469]], "relaxed_in": "r²SCAN", "starting_structure": "a calculated one from the Materials Project"}, "ground_state": {"method": "r²SCAN", "program": "dft", "energy_above_hull_meV_per_atom": 25, "magnetic_order": "none"}, "notes_on_the_results": {"notes": ["The fit to HSE06's levels misses by more than our check allows. The interpolation misses further points by about 15 meV, which is more than our check allows. So the figures are only a guide, and aren't counted as this crystal's values.", "The bands are r²SCAN's, corrected by a fit to HSE06's own levels at 97 k-points. Near the edges the fit misses a point that is left out of it by about 54 meV, on average.", "The bands have an overlap of 1.97 eV, against an overlap of 1.63 eV in r²SCAN with spin–orbit coupling. A narrow gap or an overlap can change much with the method, and these results with it. HSE06 was made self-consistent on a thin k-mesh, which can widen a narrow gap by about 0.05 eV.", "Within 0.3 eV of their top, the valence bands have maxima at Z (one valley). Near the conduction band's bottom the fit misses one of HSE06's own levels by 59 meV. Valleys with a barrier of under 15 meV between them count as one.", "BoltzTraP2 interpolated the bands from 775 k-points that symmetry leaves distinct, and misses further points in and around the overlap by about 15 meV.", "If the real crystal has a gap, even HSE06 may leave it too narrow or closed, since the structure was relaxed without one, which can move the bonds that set it.", "The undoped crystal's own electrons and holes change the coefficient by 10 μV/K or more up to 10²¹ per cm³ at 300 K, up to 10²¹ at 600 K and up to 10²¹ at 900 K, and the second set's often at heavier doping and lower temperature too. Those values, of which some even have their sign reversed, hang on the overlap, and on giving electrons and holes the same relaxation time.", "The undoped values hang on the overlap, and the coefficient above all on the assumption that electrons and holes have the same relaxation time.", "No doping that was calculated gives the coefficient the carriers' own sign, so they have no power factor."]}, "run_times": {"this_property": ["r²SCAN+SOC single point with band energies, 10 runs (8 atoms, 432 k-points): from 14 s (bands at 50 k-points) to 30 s (bands at 119 k-points) on 16 vCPUs (AMD EPYC), summing to 3.5 min.", "Gaussian-process model of a hybrid's correction to the bands, 5 runs: 1 to 2 s each on 4 vCPUs (AMD EPYC), summing to 7 s.", "HSE06+SOC single point with band energies, 4 runs (8 atoms, 36 k-points, light settings): from 5.4 min (bands at 20 k-points) to 9.4 min (bands at 27 k-points) on 16 vCPUs (AMD EPYC), summing to 27 min.", "BoltzTraP2, band interpolation and Boltzmann transport (8 atoms, 14 bands, 775 irreducible k-points): 30 s on 4 vCPUs (AMD EPYC).", "BoltzTraP2, band interpolation and search for valleys (8 atoms, 14 bands, 775 irreducible k-points): 25 s on 4 vCPUs (AMD EPYC).", "Together these used 8.2 vCPU-hours."]}}